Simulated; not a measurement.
{"formula": "Zr4AuZnC2", "space_group": "P-6m2", "property": "Mössbauer parameters", "of": {"nucleus": "197Au"}, "method": {"name": "r²SCAN", "program": "dft", "known_error": "Those of linear gold(I) were 11 to 38% too small, and those of square-planar gold(III) up to 1.9 mm/s off, most of all where the measured one is near zero."}, "notes": ["Spin–orbit coupling is left out, which can move the gradients at and beside Au. In our tests it moved some heavy elements' by next to nothing, and Bi's in Bi₂Se₃ by over half.", "The line was fitted to shifts from −1.47 to +2.45 mm/s, so one outside that range may be further off."], "structure": {"cell": {"a": 3.326, "c": 14.218}, "sites": [["Zr", "2g", 0, 0, 0.3381], ["Zr", "2h", "1/3", "2/3", 0.1575], ["Au", "1a", 0, 0, 0], ["Zn", "1d", "1/3", "2/3", 0.5], ["C", "2i", "2/3", "1/3", 0.2491]], "relaxed_in": "r²SCAN", "starting_structure": "a calculated one from the Open Quantum Materials Database"}, "values": {"sites": {"Au": {"isomer_shift_mm_per_s": null, "quadrupole_splitting_mm_per_s": -2.61, "Vzz_1e21_V_per_m2": -24.6, "asymmetry": 0, "Vzz_axis": "along c"}}}, "ground_state": {"method": "r²SCAN", "program": "dft", "energy_above_hull_meV_per_atom": 100, "magnetic_order": "none"}, "notes_on_the_results": {"notes": ["The parameters are for atoms at rest. Velocities are for the γ ray of 77.3 keV. The splitting has the sign of eQVzz, for the ground level's tabulated quadrupole moment Q of +547 mb (Stone, IAEA, INDC(NDS)-0833, 2021).", "At Au the isomer shift comes out as +6.42 mm/s.", "By Löwdin's projections in the DFT code, Au's d orbitals hold 9.60 electrons, and dxy + dx²−y² − (dxz + dyz)/2 − dz² is +0.07, with z along the axis of Vzz. These counts move charge from anions to cations, so they compare only between sites with like neighbours, and to about 0.03 electron. A positive imbalance makes Vzz more positive, but uneven p orbitals, which aren't counted, often outweigh it.", "The isomer shift is against a source in Pt, from the density at the nucleus by a straight line that is fitted to the measured shifts of 12 sites. It misses those by nearly a fifth of their range, so the shift isn't given as a value."]}, "run_times": {"this_property": ["r²SCAN single point with electric field gradients (8 atoms, 3,750 k-points): 99 s on 4 vCPUs (Intel Xeon).", "r²SCAN single point with electric field gradients on a coarser k-mesh as a check (8 atoms, 1,805 k-points): 65 s on 4 vCPUs (Intel Xeon).", "r²SCAN single point (8 atoms, 900 k-points): 33 s on 4 vCPUs (Intel Xeon).", "Together these used 13 vCPU-minutes."]}}